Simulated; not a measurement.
{"formula": "VW3", "space_group": "Fm-3m", "property": "surface energy and work function", "of": {"face": "(1 0 0)", "terminations": ["2 W, with VW at 1.56 Å beneath it as cut", "VW, with 2 W at 1.56 Å beneath it as cut"]}, "method": {"name": "r²SCAN on a slab", "program": "dft", "known_error": "In our r²SCAN tests, work functions were 0.2 eV too low on average and up to 0.7 (37 faces of 16 crystals), and five elements' mean surface energies within 21% of measurement; compounds' are untested."}, "notes": ["The surface stress is rough: in our test on one face of a metal, it went from 0.8 to 1.9 N/m with the mesh and the thickness.", "The cut breaks 30.8 V–W (2.70 to 3.12 Å) and 30.8 W–W (2.70 to 3.12 Å) bonds per nm², for the two new faces together.", "The slab's two sides differ, so its energy and stress are their means, and any pair of numbers is in the order of the terminations.", "The slab is bare and stoichiometric. A learned potential (PET-OMat) chose its cut and starting positions, from which r²SCAN relaxed it, with its middle held. A reconstruction may have been missed, and no other thickness was tried.", "The values leave out spin–orbit coupling."], "structure": {"cell": {"a": 6.244}, "sites": [["V", "4a", 0, 0, 0], ["W", "4b", 0.5, 0.5, 0.5], ["W", "8c", 0.25, 0.25, 0.25]], "relaxed_in": "r²SCAN", "starting_structure": "a calculated one from the Open Quantum Materials Database", "slab": {"atoms": 20, "thickness_A": 15.6, "surface_cell": {"a": 4.42, "b": 4.42, "gamma": 90.0}}}, "values": {"mean_surface_energy_J_per_m2": 4.35, "work_function_eV": [4.16, 3.96], "mean_tensile_surface_stress_averaged_over_directions_N_per_m": 2.5, "outer_atoms_move_out_from_slab_middle_A": [{"W": -0.14}, {"V": -0.13, "W": -0.15}]}, "ground_state": {"method": "r²SCAN", "program": "dft", "energy_above_hull_meV_per_atom": 0, "magnetic_order": "none"}, "notes_on_the_results": {"notes": ["Another cut of this face gives 4.13 J/m²."]}, "run_times": {"this_property": ["The learned potential PET-OMat, first guess at the structure, which DFT may not use (4 atoms): 4 s on 4 vCPUs (AMD EPYC).", "The learned potential PET-OMat, screening and relaxations of candidate slabs, 3 runs (at most 112 atoms): from 22 s (1 face) to 41 s (8 faces) on 16 vCPUs, summing to 88 s.", "r²SCAN relaxation in a fixed cell (28 atoms, 54 k-points, cell with vacuum, 5 steps): 86 s on 4 vCPUs (Intel Xeon 6975P-C).", "r²SCAN single point, 3 runs: from 16 s (4 atoms, 3,042 k-points) to 1.7 min (28 atoms, 117 k-points, cell with vacuum) on 4 vCPUs (Intel Xeon 6975P-C), summing to 2.6 min.", "r²SCAN relaxation in a fixed cell, 4 runs (cell with vacuum): from 23 s (16 atoms, 81 k-points, 6 steps) to 78 s (40 atoms, 36 k-points, 7 steps) on 16 vCPUs, summing to 3.0 min.", "r²SCAN single point, 5 runs: from 29 s (20 atoms, 169 k-points, cell with vacuum) to 88 s (32 atoms, 104 k-points, cell with vacuum) on 16 vCPUs (Intel Xeon), summing to 4.6 min.", "r²SCAN single point, 2 runs: 51 s (4 atoms, 3,549 k-points) and 83 s (8 atoms, 1,701 k-points) on 4 vCPUs (Intel Xeon).", "Together these used 2.9 vCPU-hours.", "These runs were for 5 cuts of its faces together."]}}